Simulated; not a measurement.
{"formula": "BaAg2Se2", "space_group": "I4_1/amd", "property": "spin–orbit splittings at the band edges", "method": {"name": "r²SCAN with spin–orbit coupling", "program": "dft", "known_error": "In our tests on 11 semiconductors with no atom heavier than tellurium, r²SCAN's split-off energies were typically 5% under the measured ones (in Carrier and Wei, arXiv:cond-mat/0403409), while its gaps are usually too narrow, and its spin splittings have had only one test against measurement (Sakano et al., arXiv:1205.3005)."}, "notes": ["The bands, and so the gap, were made self-consistent with spin–orbit coupling, with no atom moved.", "The crystal has an inversion, which with time reversal keeps every level twofold, so no band's spins are split.", "The remaining notes are on the crystal's structure and ground state.", "r²SCAN+rVV10 puts Cu's and Ag's filled d levels too high, so such a compound's gap is typically 0.6 to 1.1 eV too narrow, and can close."], "caution": "The crystal's structure or ground state is in some doubt; see the notes after the results.", "values": {"r²SCAN_gap_without_the_coupling_eV": 2.27, "r²SCAN_gap_with_the_coupling_eV": 2.19, "valence_top_at": "Γ", "conduction_bottom_at": "Γ", "valence_spin_splitting_meV": 0, "valence_spin_splitting_coefficient_α_eV_Å": 0, "conduction_spin_splitting_meV": 0, "conduction_spin_splitting_coefficient_α_eV_Å": 0}, "structure": {"origin_choice": 2, "cell": {"a": 6.506, "c": 13.618}, "sites": [["Ag", "8c", 0, 0, 0], ["Ba", "4b", 0, 0.25, 0.375], ["Se", "8e", 0, 0.25, 0.1384]], "relaxed_in": "r²SCAN+rVV10", "starting_structure": "a calculated one, made by putting other elements into a structure from the Materials Project or the Crystallography Open Database and relaxing it with the learned potential PET-OMat"}, "ground_state": {"method": "r²SCAN+rVV10", "program": "dft", "energy_above_hull_meV_per_atom": 60, "magnetic_order": "none"}, "notes_on_the_results": {"notes": ["Without the coupling, neither edge is a threefold level that lies clear of the other bands, so no split-off energy is given.", "The remaining notes are on the crystal's structure and ground state.", "The crystal lies 60 meV per atom above another structure of this formula, one built by analogy with a form of BaAg₂Te₂, in space group Pnma."]}, "run_times": {"this_property": ["r²SCAN single point, 2 runs (10 atoms): 10 s (32 k-points) and 16 s (147 k-points) on 4 vCPUs (Intel Xeon).", "r²SCAN single point with band energies, 2 runs (10 atoms, 32 k-points): 8 s (bands at 6 k-points) and 30 s (bands at 39 k-points) on 4 vCPUs (Intel Xeon).", "r²SCAN+SOC single point with band energies (10 atoms, 32 k-points, with a search for the band edges over many further k-points): 8 s on 16 vCPUs (AMD EPYC).", "Together these used 6.4 vCPU-minutes."]}}